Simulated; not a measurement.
{"formula": "NiV3O8", "space_group": "P1", "property": "a calculation that gave no result", "of": {"calculation": "a slab", "settings": {"faces": 3, "most_electrons": 3000, "hybrid_electrons": 1200, "states": true, "thickness": 12, "hybrid": true}, "face": "(1 1 -1)", "cut": "1 of 2"}, "method": {"name": "a slab, for the crystal as relaxed in r²SCAN+U (U = 2.4 eV on Ni and 1 eV on V)", "program": "dft"}, "notes": ["The remaining notes are on the crystal's structure and ground state.", "In our tests on oxides, the gap in r²SCAN with a U missed measured ones by 0.5 eV on average, and was about as often too wide as too narrow.", "r²SCAN+U can choose the wrong magnetic order, or give one to a crystal that really has none."], "caution": "Some of these results are doubtful; see the notes after them.", "structure": {"cell": {"a": 3.796, "b": 6.261, "c": 6.298, "alpha": 74.3, "beta": 89.87, "gamma": 72.44}, "sites": [["Ni", "1a", 0, 0, 0], ["V", "1a", 0.5795, 0.828, 0.396], ["V", "1a", 0.7534, 0.6079, 0.9815], ["V", "1a", 0.8797, 0.2129, 0.4138], ["O", "1a", 0.0441, 0.9005, 0.3517], ["O", "1a", 0.1702, 0.6491, 0.9855], ["O", "1a", 0.4182, 0.1525, 0.3794], ["O", "1a", 0.5441, 0.9052, 0.0588], ["O", "1a", 0.6432, 0.7034, 0.6805], ["O", "1a", 0.7376, 0.5183, 0.3314], ["O", "1a", 0.8484, 0.3159, 0.0434], ["O", "1a", 0.9219, 0.142, 0.6801]], "relaxed_in": "r²SCAN+U (U = 2.4 eV on Ni and 1 eV on V)", "starting_structure": "a calculated one from the Alexandria database"}, "ground_state": {"method": "r²SCAN+U", "program": "dft", "energy_above_hull_meV_per_atom": 51, "magnetic_order": "ferromagnetic", "kind_of_order_is_decided_in_this_method": false}, "notes_on_the_results": {"notes": ["Those differ slightly, which adds to the error of any difference between the runs, and can by itself fail a check.", "The slab of (1 1 -1) gave no values. A run needed more time or memory than it was given.", "The remaining notes are on the crystal's structure and ground state.", "The crystal's relaxation began in space group Cm with 12 atoms in the primitive cell, and didn't keep that symmetry.", "The magnetic order is undecided, since the lowest states are too close to rank with confidence."]}, "run_times": {"this_calculation": ["The learned potential PET-OMat, first guess at the structure, which DFT may not use (24 atoms): 10 s on 4 vCPUs (AMD EPYC).", "The learned potential PET-OMat, screening and relaxations of candidate slabs, 8 runs: from 10 s (at most 96 atoms) to 6.8 min (at most 96 atoms, 1 face) on 16 vCPUs, summing to 35 min.", "r²SCAN+U single point, 25 runs (spin-polarised): from 26 s (24 atoms, 120 k-points) to 19 min (72 atoms, 81 k-points, cell with vacuum) on 16 vCPUs, summing to 2.3 h.", "r²SCAN+U single point, 6 runs (spin-polarised, cell with vacuum): from 18 min (216 atoms, 8 k-points) to 45 min (216 atoms, 24 k-points) on 32 vCPUs, summing to 3.1 h.", "r²SCAN+U single point, with its SCF unconverged (144 atoms, 15 k-points, spin-polarised, cell with vacuum): 3.5 h on 32 vCPUs (AMD EPYC).", "r²SCAN+U single point, out of memory, 2 runs (144 atoms, spin-polarised, cell with vacuum): 17 s (15 k-points) and 22 s (36 k-points) on 32 vCPUs.", "r²SCAN+U single point (144 atoms, 15 k-points, spin-polarised, cell with vacuum): 58 min on 32 vCPUs (AMD EPYC).", "r²SCAN+U single point, unfinished (144 atoms, 45 k-points, spin-polarised, cell with vacuum): 44 min on 32 vCPUs (AMD EPYC).", "r²SCAN+U relaxation in a fixed cell, 5 runs (spin-polarised): from 81 s (24 atoms, 120 k-points, 7 steps) to 28 min (144 atoms, 6 k-points, cell with vacuum, 18 steps) on 16 vCPUs (AMD EPYC), summing to 63 min.", "r²SCAN+U relaxation in a fixed cell, 3 runs (216 atoms, spin-polarised, cell with vacuum): from 25 min (10 k-points, 7 steps) to 43 min (6 k-points, 15 steps) on 32 vCPUs (AMD EPYC), summing to 1.8 h.", "r²SCAN+U single point with band energies (216 atoms, 24 k-points, bands at 11 k-points, spin-polarised, cell with vacuum): 50 min on 32 vCPUs (Intel Xeon).", "r²SCAN+U single point with band energies, 2 runs (spin-polarised): 15 s (12 atoms, 128 k-points, bands at 1 k-point) and 18 min (216 atoms, 8 k-points, bands at 11 k-points, cell with vacuum) on 16 vCPUs (AMD EPYC).", "r²SCAN+U single point with band energies (12 atoms, 72 k-points, bands at 1 k-point, spin-polarised): 22 s on 4 vCPUs (AMD EPYC).", "HSE06 single point with band energies (12 atoms, 72 k-points, bands at 5 k-points, spin-polarised): 62 s on 16 vCPUs (AMD EPYC).", "Together these used 418 vCPU-hours."]}}